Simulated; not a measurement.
{"formula": "NaLaSeS", "space_group": "R3m", "property": "band gap", "method": {"name": "HSE06, without phonons or spin–orbit coupling, but for the values that name the coupling", "program": "dft", "known_error": "In our tests on 150 semiconductors to which it gave 1 to 4 eV, HSE06 missed the measured gap by 0.3 eV on average, and was up to about 1 eV too narrow in ionic ones."}, "notes": ["HSE06's band edges were sought on its k-mesh, at points where the ground state's bands lie at or near their edges, and where its own levels pointed to a narrower gap. So a place that symmetry doesn't fix is usually taken from those bands, and is only rough.", "In our tests on 16 gaps under 4 eV, HSE06 with the coupling was 0.2 eV narrower than measured on average, and it can be 1 eV narrower in an ionic crystal.", "Coordinates of k are in the reciprocal axes of the conventional cell."], "values": {"band_gap_eV": 3.07, "gap_type": "indirect", "valence_top_at": "near k = (0.07, 0.07, 0)", "conduction_bottom_at": "zone-boundary point k = (0, 0.5, 1)", "least_direct_gap_eV": 3.61, "least_direct_gap_at": "zone-boundary point k = (0, 0.5, 1)", "band_gap_with_spin_orbit_eV": 3.0}, "structure": {"cell": {"a": 4.279, "c": 20.08}, "sites": [["Na", "3a", 0, 0, 0], ["La", "3a", 0, 0, 0.4949], ["Se", "3a", 0, 0, 0.2469], ["S", "3a", 0, 0, 0.7532]], "relaxed_in": "r²SCAN+rVV10", "starting_structure": "a calculated one from the Alexandria database"}, "ground_state": {"method": "r²SCAN+rVV10", "program": "dft", "energy_above_hull_meV_per_atom": 4, "band_gap_eV": 2.64, "magnetic_order": "none"}, "notes_on_the_results": {"notes": ["The gap with spin–orbit coupling is HSE06's, less the 0.07 eV that the coupling takes from the gap in r²SCAN on this structure."]}, "run_times": {"this_property": ["HSE06 single point with band energies (4 atoms, 108 k-points, bands at 3 k-points): 10 s on 16 vCPUs (AMD EPYC).", "r²SCAN single point, 2 runs (4 atoms): 5 s (108 k-points) and 8 s (392 k-points) on 4 vCPUs (Intel Xeon).", "r²SCAN single point with band energies, 3 runs (4 atoms, 108 k-points): from 7 s (bands at 15 k-points) to 8 s (bands at 30 k-points) on 4 vCPUs (Intel Xeon), summing to 23 s.", "r²SCAN+SOC single point with band energies (4 atoms, 108 k-points, with a search for the band edges over many further k-points): 4 s on 16 vCPUs (AMD EPYC).", "Together these used 6.1 vCPU-minutes.", "Of these, the runs added for a study of the band edges with spin–orbit coupling (methods run: r²SCAN, r²SCAN+SOC) used 3.5 vCPU-minutes.", "A calculation may also rest on runs that weren't added for it."]}}